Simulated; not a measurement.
{"formula": "La3Ga2Sn3", "space_group": "Cmcm", "property": "surface energy and work function", "of": {"face": "(1 1 0)", "termination": "Sn, with Sn at 0.39 Å and 2 La at 1.10 Å beneath it as cut"}, "method": {"name": "r²SCAN on a slab", "program": "dft", "known_error": "In our r²SCAN tests, work functions were 0.2 eV too low on average and up to 0.7 (37 faces of 16 crystals), and five elements' mean surface energies within 21% of measurement; compounds' are untested."}, "notes": ["The surface stress is rough: in our test on one face of a metal, it went from 0.8 to 1.9 N/m with the mesh and the thickness.", "The cut breaks 17.7 La–Sn (3.26 to 3.52 Å) and 5.9 La–Ga (3.35 Å) bonds per nm², for the two new faces together.", "The slab is bare and stoichiometric. A learned potential (PET-OMat) chose its cut and starting positions, from which r²SCAN relaxed it. A reconstruction may have been missed, and no other thickness was tried.", "The values leave out spin–orbit coupling."], "structure": {"cell": {"a": 10.301, "b": 8.311, "c": 10.269}, "sites": [["La", "4c", 0, 0.1409, 0.25], ["La", "8e", 0.2964, 0, 0], ["Ga", "8f", 0, 0.192, 0.5492], ["Sn", "4c", 0, 0.5332, 0.25], ["Sn", "8g", 0.1966, 0.79, 0.25]], "relaxed_in": "r²SCAN", "starting_structure": "a guess, made by putting other elements into another crystal's structure, and relaxing or resizing it with learned potentials", "slab": {"atoms": 32, "thickness_A": 12.9, "surface_cell": {"a": 6.62, "b": 10.27, "gamma": 90.0}}}, "values": {"surface_energy_J_per_m2": 0.96, "work_function_eV": 3.42, "tensile_surface_stress_averaged_over_directions_N_per_m": 0.2, "outer_atoms_move_out_from_slab_middle_A": {"Sn": 0.13}}, "ground_state": {"method": "r²SCAN", "program": "dft", "energy_above_hull_meV_per_atom": 14, "magnetic_order": "none"}, "notes_on_the_results": {"notes": ["Another cut of this face gives 0.95 J/m²."]}, "run_times": {"this_property": ["The learned potential PET-OMat, first guess at the structure, which DFT may not use (16 atoms): 11 s on 4 vCPUs (AMD EPYC).", "The learned potential PET-OMat, screening and relaxations of candidate slabs, 3 runs (at most 112 atoms): from 28 s (1 face) to 4.1 min (14 faces) on 16 vCPUs, summing to 5.7 min.", "r²SCAN relaxation in a fixed cell, 6 runs (cell with vacuum): from 21 s (16 atoms, 36 k-points, 6 steps) to 2.4 min (32 atoms, 18 k-points, 6 steps) on 16 vCPUs, summing to 8.2 min.", "r²SCAN single point, 10 runs: from 18 s (16 atoms, 81 k-points, cell with vacuum) to 2.4 min (32 atoms, 42 k-points, cell with vacuum) on 16 vCPUs, summing to 12 min.", "Together these used 6.8 vCPU-hours.", "These runs were for 6 cuts of its faces together."]}}